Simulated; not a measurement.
{"formula": "C3H8MnN2O6", "space_group": "Pna2_1", "property": "relaxed structure and formation energy", "method": {"name": "r²SCAN+U+rVV10 (U = 1.7 eV on Mn)", "program": "dft", "known_error": "On molecular and organic crystals with hydrogen in our tests, none with a Hubbard U, it put 14 formation energies 0.1 eV per atom below their measured enthalpies, and made volumes 5% too small, on average. Its competing phases and elements may have used any of our builds. Put on one zero, their energies agreed within 0.13 meV per atom in nine of ten, but about one magnetic run in fifty ended in another state."}, "notes": ["The hull is built from a list of measured and predicted phases of these elements, in the same method. Most of those were relaxed by a learned potential and then loosely by DFT, which in a few left the potential's cell as it was.", "The energies of the metals with a U, and of O₂, F₂ and Cl₂, each have a shift that is fitted to measured formation enthalpies.", "The formation energy leaves out zero-point energy, which matters with so much hydrogen, and in our tests those of compounds rich in N–H bonds lay 0.06 to 0.19 eV per atom below their measured enthalpies.", "An organic compound can lie far above the hull and still keep, since its bonds change only over high barriers.", "The groups are judged by their atoms' distances, and leave out bonds to metals.", "A label such as N1 counts that element's sites, in the structure's order.", "The formation energy is relative to N₂ molecules, H₂ molecules, Mn's fitted energy, graphite and O₂'s fitted energy.", "Our list of phases has no other structure of this formula, so none was compared.", "In our tests on oxides of divalent Mn or Ni, the gap in r²SCAN with a U was mostly too narrow, by up to 1.8 eV.", "r²SCAN+U+rVV10 can choose the wrong magnetic order, or give one to a crystal that really has none."], "caution": "Some of these results are doubtful; see the notes after them.", "structure": {"cell": {"a": 8.764, "b": 7.828, "c": 11.585}, "sites": [["N", "4a", 0.0589, 0.0053, 0], ["N", "4a", 0.0917, 0.0023, 0.449], ["H", "4a", 0.0471, 0.5663, 0.9823], ["H", "4a", 0.0707, 0.1254, 0.0377], ["H", "4a", 0.0846, 0.1002, 0.3911], ["H", "4a", 0.0698, 0.9114, 0.0625], ["H", "4a", 0.099, 0.8919, 0.4023], ["H", "4a", 0.144, 0.9872, 0.9386], ["H", "4a", 0.1606, 0.1868, 0.7207], ["H", "4a", 0.226, 0.7376, 0.685], ["Mn", "4a", 0.0354, 0.5009, 0.2307], ["C", "4a", 0.0418, 0.4259, 0.9802], ["C", "4a", 0.1778, 0.796, 0.7634], ["C", "4a", 0.2362, 0.2811, 0.6794], ["O", "4a", 0.0158, 0.3537, 0.8855], ["O", "4a", 0.0623, 0.3469, 0.074], ["O", "4a", 0.0595, 0.7313, 0.806], ["O", "4a", 0.1282, 0.7357, 0.1579], ["O", "4a", 0.1842, 0.4265, 0.6571], ["O", "4a", 0.2544, 0.4244, 0.305]], "relaxed_in": "r²SCAN+U+rVV10 (U = 1.7 eV on Mn)", "before_relaxation": {"source": "a measured one from the Crystallography Open Database", "space_group": "Pna2_1", "cell": {"a": 8.945, "b": 7.84, "c": 11.767}, "sites": [["N", "4a", 0.0699, 0.0063, 0], ["N", "4a", 0.0788, 0.0097, 0.4565], ["H", "4a", 0.0352, 0.5496, 0.9826], ["H", "4a", 0.0824, 0.1103, 0.0289], ["H", "4a", 0.084, 0.1, 0.4113], ["H", "4a", 0.0846, 0.9288, 0.0541], ["H", "4a", 0.1, 0.9161, 0.4163], ["H", "4a", 0.1353, 0.9898, 0.944], ["H", "4a", 0.1843, 0.2056, 0.7321], ["H", "4a", 0.2263, 0.7424, 0.6999], ["Mn", "4a", 0.03, 0.5004, 0.2322], ["C", "4a", 0.036, 0.431, 0.9814], ["C", "4a", 0.1867, 0.7929, 0.7648], ["C", "4a", 0.2423, 0.2806, 0.6897], ["O", "4a", 0.0146, 0.3606, 0.8888], ["O", "4a", 0.0587, 0.3557, 0.0739], ["O", "4a", 0.0705, 0.7309, 0.8023], ["O", "4a", 0.128, 0.7338, 0.164], ["O", "4a", 0.1853, 0.419, 0.663], ["O", "4a", 0.2432, 0.4163, 0.3049]]}}, "values": {"formation_energy_eV_per_atom": -0.856, "energy_above_hull_meV_per_atom": 177, "band_gap_eV": 3.78, "gap_is_direct": true, "least_direct_gap_eV": 3.78, "density_g_per_cm3": 1.86, "volume_Å3_per_atom": 9.94, "magnetic_order": "antiferromagnetic", "kind_of_order_is_decided_in_this_method": true, "net_moment_μB_per_formula_unit": 0.0, "covalent_groups_of_non_metals_per_formula_unit": {"N2H5": 1, "CHO2": 3}, "dimensions_of_bonding": 3, "is_polar": true, "nearest_neighbours_Å": {"N–H": 1.02, "H–C": 1.1, "C–O": 1.25, "Mn–O": 2.17}, "neighbours": {"N1": "3 H at 1.04 Å and 1 N at 1.45 Å", "N2": "2 H at 1.02 Å (107° apart) and 1 N at 1.45 Å", "H1, H7 and H8": "1 C at 1.10 Å", "H2, H4 and H6": "1 N at 1.04 Å, facing 1 O at 1.79 to 1.85 Å (N–H···O 162 to 168°)", "H3 and H5": "1 N at 1.02 Å, facing 1 O at 2.07 to 2.18 Å (N–H···O 140 to 146°)", "Mn": "6 O (1 at 2.17, 3 at 2.18 and 2 at 2.19 Å) [MnO₆ octahedron, angles 85 to 96°]", "C1, C2 and C3": "1 H at 1.10 Å and 2 O at 1.25 to 1.26 Å (O–C–O 124°)", "O1, O2, O3, O4, O5 and O6": "1 C at 1.25 to 1.26 Å and 1 Mn at 2.17 to 2.19 Å (C–O–Mn 115 to 122°)"}, "lowest_mixture_of_other_formulas": [{"formula": "(NH4)2CO3·H2O", "space_group": "Pnma", "share_of_atoms": 0.425, "formation_energy_eV_per_atom": -0.868, "structure_is_from": "OQMD"}, {"formula": "NH4CH2O2N", "space_group": "Ibam", "share_of_atoms": 0.275, "formation_energy_eV_per_atom": -0.74, "structure_is_from": "the Materials Project"}, {"formula": "MnCO3", "space_group": "R-3c", "share_of_atoms": 0.25, "formation_energy_eV_per_atom": -1.842, "structure_is_from": "the Materials Project"}, {"formula": "C", "share_of_atoms": 0.05}], "energy_above_that_mixture_meV_per_atom": 177}, "measured": ["Measured at 290 K: a = 8.945 Å, b = 7.840 Å and c = 11.767 Å (Chen et al., Inorganic Chemistry Frontiers, 2013; COD 4350724). The relaxed volume is 3.7% smaller. In the measured cell, the relaxed fractional coordinates put every atom but H within 0.15 Å of its measured place, and every H within 0.28 Å. A measured place of H is often rough, above all where it was found with X-rays, which hardly see H and put it too near the atom that it is bonded to.", "Measured: volume 10.25 Å³/atom (200 K, diffraction).", "Measured: volume 10.32 Å³/atom (290 K, diffraction)."], "notes_on_the_results": {"notes": ["DFT reaches this structure both by itself and after a learned potential has taken the relaxation's first steps. No distortion of lower symmetry was looked for, except any that an order of spins or orbitals brings, so the crystal may be unstable against one.", "The relaxed crystal is itself among the listed phases, one from the Materials Project, and the Materials Project or the COD lists a sample in its space group.", "In rougher runs, whose k-points may differ, another magnetic order lies only 2.1 meV per Mn above the one that is given, and has a gap in r²SCAN+U+rVV10 that is about 0.4 eV narrower.", "Occupations of the d shells' natural orbitals, out of 1 for each spin, with U = 1.7 eV on Mn: Mn, majority 1.00 × 3, 0.99 × 2 and minority 0.09 × 2, 0.02 × 2, 0.01.", "The band gap is direct, at a point near k = (0, 0.43, 0.23). The valence bands are as high at the zone-boundary point k = (0.5, 0, 0), to within 0.01 eV. Here k is in the reciprocal axes of the conventional cell."]}, "run_times": {"relaxation_and_ground_state": ["The learned potential PET-OMat, first guess at the structure, which DFT may not use (80 atoms): 19 s on 4 vCPUs (Intel Xeon).", "r²SCAN+U+rVV10 single point, 16 runs (spin-polarised): from 17 s (80 atoms, 18 k-points) to 44 s (160 atoms, 9 k-points, light settings) on 16 vCPUs, summing to 7.5 min.", "r²SCAN+U+rVV10 relaxation, 4 runs (80 atoms, spin-polarised): from 46 s (8 k-points, 10 steps) to 2.2 min (18 k-points, 11 steps) on 16 vCPUs (AMD EPYC), summing to 5.7 min.", "r²SCAN+U+rVV10 single point with band energies, 3 runs (80 atoms, 72 k-points, spin-polarised): from 93 s (bands at 30 k-points) to 3.0 min (bands at 61 k-points) on 16 vCPUs, summing to 7.1 min.", "Together these used 5.4 vCPU-hours."]}}